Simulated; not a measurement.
{"step": "Ti(N(CH3)2)3* → Ti(N(CH3)2)2* + N(CH3)2*", "face": "C54-TiSi₂(111)", "about": "Part of a network of reactions for the thermal atomic layer deposition of TiSi2 on itself. The slab was cut from the crystal at rev-vdW-DF2's lattice (a = 4.805, b = 8.267, c = 8.541 Å), and is 6.9 Å thick, with its lowest 42% of atoms held and Si outermost. In rev-vdW-DF2 it had the lowest surface energy of 26 endings of 9 low-index faces that aren't polar, each in its smallest cell, at chemical potentials midway between those of the film's equilibria with its two neighbouring solids. In rev-vdW-DF2's tests of this slab with Cl, CO and an adatom, a finer k-mesh than the energies' moved an energy of adsorption by up to 0.01 eV (1.1%), a wider cell (where the site was the same) by 0.006 eV (0.5%), and more held layers by 0.04 eV (3.5%), where the percentages are of those energies' mean size. The film is taken to be this form of the crystal, though it may grow in another, or be amorphous.", "method": "Plane-wave PAW DFT in our DFT code. rev-vdW-DF2 made the structures and vibrations, from starts that learned potentials proposed, and r²SCAN+rVV10, optB88-vdW and RPBE are single points on those structures. optB88-vdW is close kin to rev-vdW-DF2, so their agreement shows little, and RPBE has no dispersion, so it binds large fragments too weakly. A star marks what is adsorbed. Each fragment is alone in its cell on a clean face, where a film that grows is crowded and rough. Energies are electronic, with no zero-point energy unless they say so. The slab is Ti32Si64, with its lowest 40 atoms held, in a cell of 1.82 nm² by 25 Å, with a dipole correction. Its k-mesh is 2×2 shifted for structures and 2×2 shifted for energies, which are extrapolated from a Gaussian smearing of 0.2 eV. Each energy had a search for lower electronic states. rev-vdW-DF2's also tested for a magnet, and the other methods have spin only where it found one. Wavenumbers are with the slab held still, so by the reduced mass the stretch of a bond to one of its atoms is too low, by up to about half where that atom is much the lighter. Reactants and products are each at their lowest found, and apart, from runs that aren't among those timed here. Atoms count as bonded within 1.22 times the sum of their covalent radii plus 0.1 Å, and hollows of different stacking aren't told apart.", "search": "The learned potential PET-MAD began 18 scans and 40 guesses with the bonds half made, and refined the lowest, which it also tried at 24 other places. Another learned potential climbed from 32 copies of the lowest tops. A second search began from a low pose of Ti(N(CH3)2)3* that DFT had relaxed, and DFT also tried pulling that apart. DFT tried 3 of the lowest paths, and a lower one may exist. Moves between sites and conformers are taken to be faster than the step. One calculator jumped between all these structures, which is the likely cause of any warning on its trajectory's energy.", "known_errors": ["Against 15 barriers of small molecules on Ru, Rh, Ir and NiAl, derived from measurements (three are those of functionals that match molecular beams, one of them RPBE), the mean absolute error was 0.41 eV (46% of the mean size) in rev-vdW-DF2, 0.50 (55%) in r²SCAN+rVV10, 0.35 (39%) in optB88-vdW and 0.16 (18%) in RPBE. On average rev-vdW-DF2 put the 7 from the gas 0.56 eV (77%) too low, the 5 splittings on the surface 0.29 eV (31%) too low and the 3 recombinations 0.28 eV (22%) too high. In rev-vdW-DF2, 29 differences between them of over 0.2 eV (0.87 on average) were 58% off, and 86% had the right sign. So rev-vdW-DF2 missed our pass mark (0.2 eV and 25%, with differences under 50% off and 85% right in sign). RPBE met it. Trends between faces are barely tested. No measured case had a halogen, a precursor or a large ligand, or was on Mo or a silicide.", "In all 26 whole reactions that were checked against tabulated enthalpies (of metal halides, carbonyls and RuO₄), all four methods put the way from the gaseous precursor to the film too far uphill, by a mean 1.6 to 1.9 eV a molecule (47% to 57% of the mean size). Their spread doesn't show this error, and how it's shared among the steps is unknown.", "A random 162 steps were searched again on PET-MAD alone, about three times as hard and from another seed. In rev-vdW-DF2 its top was over 0.1 eV lower (about 14% of a typical barrier) in 24, and that much higher in 11. Only 10 of the lower ones were converged saddles that lead to the products, and those were at most 0.5 eV lower.", "As a test of the program alone, VASP made r²SCAN+rVV10 single points on the same structures for 1099 steps of smaller fragments without spin. Its barriers differed from our DFT code's by a mean 0.004 eV (0.6% of their mean size), and by at most 0.03."], "outcome": "On the lowest proposed path DFT found no saddle, and its start relaxed straight to the products. The top is no stationary point: DFT relaxed it with its reacting coordinates held where PET-MAD's path was highest, and with springs on any other bond within the adsorbate that was about to part.", "top_above_the_reactants_eV": {"r²SCAN+rVV10": 0.35, "optB88-vdW": 0.24, "RPBE": 0.33}, "reaction_energy_eV": {"rev-vdW-DF2": -0.34, "optB88-vdW": -0.25, "RPBE": -0.34, "signs": "agree"}, "rates": {"about": "By transition-state theory, at kT/h over the highest in free energy of the top and the two sides, with no tunnelling, diffusion or count of equivalent paths. Where two fragments meet, a constant is per site, and is to be multiplied by both coverages. The adsorbate's atoms vibrate harmonically on a rigid slab, with imaginary modes and those under 50 cm⁻¹ raised to that, which understates the entropy of what is loosely bound.", "°C": [200, 300, 400], "forward": {"rev-vdW-DF2_zero_point_change_to_the_top_eV": 0.0, "rev-vdW-DF2_prefactor_over_the_top_at_300_°C_per_s": "2.4e+12", "log10_rate_constant_per_s": {"rev-vdW-DF2": [9.5, 10.0, 10.4], "r²SCAN+rVV10": [8.6, 9.3, 9.8], "optB88-vdW": [9.8, 10.2, 10.6], "RPBE": [8.8, 9.5, 9.9], "range": [1.2, 0.9, 0.8], "range_without_RPBE": [1.2, 0.9, 0.8]}}, "backward": {"rev-vdW-DF2_zero_point_change_to_the_top_eV": 0.0, "rev-vdW-DF2_prefactor_over_the_top_at_300_°C_per_s": "2.4e+12", "log10_rate_constant_per_s": {"rev-vdW-DF2": [6.0, 7.1, 7.9], "r²SCAN+rVV10": [5.8, 6.9, 7.7], "optB88-vdW": [7.2, 8.1, 8.7], "RPBE": [5.3, 6.5, 7.4], "range": [1.9, 1.6, 1.3], "range_without_RPBE": [1.4, 1.2, 1.0]}}}, "in_rev-vdW-DF2": {"apart": {"Ti(N(CH3)2)3*": "Ti to 3 Si and 1 Ti; N to 1 Si (×2)", "Ti(N(CH3)2)2*": "Ti to 4 Si and 2 Ti; N to 1 Si (×2)", "N(CH3)2*": "N to 1 Si and 1 Ti"}, "along_the_path": {"top": {"eV_against_the_top_on_the_structures_mesh": 0.0, "parting_Ti1–N15_Å": 2.48, "bonded": "Ti to 4 Si and 1 Ti; N to 1 Si (×2)"}, "after": {"eV_against_the_top_on_the_structures_mesh": -0.19, "parting_Ti1–N15_Å": 3.7, "bonded": "Ti to 4 Si and 1 Ti; N to 1 Si (×2)"}}, "at_the_top": {"bonds_to_the_slab_Å": {"Ti1–Si(s)": [2.72, 2.74, 2.74, 2.84], "Ti1–Ti(s)": [3.04], "N6–Si(s)": [1.92], "N15–Si(s)": [1.83]}, "own_bonds_Å": {"Ti1–N6": 2.21, "C2–N6": 1.48, "N6–C7": 1.48, "Ti1–N15": 2.48, "C11–N15": 1.47, "N15–C16": 1.48, "Ti1–N24": 1.93, "C20–N24": 1.45, "N24–C25": 1.45}, "bader_charge_e": -0.34, "bader_charges_e": {"Ti1": 1.55, "C2": 0.29, "N6": -1.35, "C7": 0.3, "C11": 0.31, "N15": -1.38, "C16": 0.3, "C20": 0.33, "N24": -1.09, "C25": 0.34}, "work_function_eV": {"clean": 4.68, "with_it": 3.78}, "d_band_centre_of_the_bonded_atoms_when_clean_eV": 1.04, "largest_move_of_a_slab_atom_Å": 0.56, "wavenumbers_cm-1": "56 64 69 79 100 116 121 146 152 167 178 184 194 224 230 243 247 265 273 286 290 295 322 338 346 398 434 488 503 540 883 891 930 1001 1015 1026 1044 1067 1073 1094 1096 1102 1121 1124 1126 1190 1201 1216 1375 1377 1382 1396 1401 1406 1411 1412 1419 1422 1425 1425 1432 1437 1446 1450 1455 1458 2852 2864 2889 2890 2895 2896 2897 2900 2948 2955 2963 2971 3004 3004 3005 3008 3019 3054", "structure_Å": "Ti1 0.00 0.00 1.21; C2 2.17 1.94 2.41; H3 3.24 2.23 2.47; H4 1.77 1.89 3.44; H5 1.62 2.70 1.85; N6 2.05 0.61 1.76; C7 2.84 -0.34 2.57; H8 2.81 -1.34 2.14; H9 3.89 -0.02 2.63; H10 2.45 -0.38 3.60; C11 0.90 -3.05 2.79; H12 0.59 -4.11 2.94; H13 1.04 -2.60 3.78; H14 1.85 -3.06 2.25; N15 -0.13 -2.34 2.02; C16 -1.45 -2.61 2.62; H17 -1.69 -3.69 2.57; H18 -1.46 -2.29 3.67; H19 -2.24 -2.06 2.08; C20 -0.47 0.23 4.06; H21 0.41 -0.43 3.97; H22 -0.16 1.13 4.63; H23 -1.23 -0.30 4.67; N24 -1.00 0.59 2.76; C25 -2.21 1.37 2.92; H26 -2.01 2.30 3.48; H27 -2.64 1.64 1.95; H28 -2.97 0.80 3.48; Ti(s) 0.30 0.28 -1.81; Si(s) 2.44 0.58 -0.12; Si(s) -1.74 -1.09 -0.61; Si(s) -0.47 2.41 0.04; Si(s) 0.02 -2.55 0.20"}}, "notes": ["Whatever has over nine atoms other than H is in a wider cell than the rest. Each energy is taken against its own cell's clean slab.", "Another path has a saddle in rev-vdW-DF2, at +0.21 eV from this top."], "run_times": ["a search for a fragment's poses with the learned potential PET-MAD (124 atoms): 1,064 s on 16 vCPUs (AMD EPYC).", "a search for a step's saddles with the learned potential PET-MAD, 2 runs (124 atoms): 654 to 1,218 s each on 16 vCPUs (Intel Xeon).", "rev-vdW-DF2 search for a saddle and its ends in our DFT code, with the learned potential PET-MAD choosing the steps, 4 runs (124 atoms): 841 to 6,309 s each on 16 vCPUs (AMD EPYC, Intel Xeon).", "rev-vdW-DF2 relaxation of a slab in our DFT code (96 atoms): 48 s on 16 vCPUs (AMD EPYC).", "rev-vdW-DF2 single point on a slab in our DFT code, with a search for lower electronic states, 3 runs (96 to 124 atoms): 31 to 266 s each on 16 vCPUs (AMD EPYC).", "r²SCAN+rVV10 single point on a slab in our DFT code, with a search for lower electronic states, 2 runs (96 to 124 atoms): 117 to 144 s each on 16 vCPUs (AMD EPYC).", "optB88-vdW single point on a slab in our DFT code, with a search for lower electronic states, 2 runs (96 to 124 atoms): 30 to 52 s each on 16 vCPUs (AMD EPYC).", "RPBE single point on a slab in our DFT code, with a search for lower electronic states, 2 runs (96 to 124 atoms): 22 to 38 s each on 16 vCPUs (AMD EPYC).", "searches for saddles and their ends with a learned potential, and not DFT (124 atoms): 27 s on one shared H100.", "rev-vdW-DF2 force constants of an adsorbate by finite differences in our DFT code, 5 runs (124 atoms): 728 to 935 s each on 16 vCPUs (AMD EPYC)."]}